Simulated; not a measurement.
{"formula": "MnRu2", "space_group": "Cm", "property": "relaxed structure and formation energy", "method": {"name": "r²SCAN", "program": "dft", "known_error": "On magnetic metals in our tests, it missed measured formation enthalpies by 0.08 eV per atom and volumes by 2% on average. Its competing phases and elements may have used any of our builds. Put on one zero, their energies agreed within 0.13 meV per atom in nine of ten, but about one magnetic run in fifty ended in another state."}, "notes": ["A learned potential took the relaxation's first steps, and DFT finished it. No distortion of lower symmetry was looked for, except any that an order of spins or orbitals brings, so the crystal may be unstable against one.", "The hull is built from a list of measured and predicted phases of these elements, in the same method. Most of those were relaxed by a learned potential and then loosely by DFT, which in a few left the potential's cell as it was.", "In our tests the cohesive energies of 22 transition metals missed by 0.4 eV per atom on average, and a compound carries its elements' errors in proportion.", "The states at the Fermi level are averaged over about 0.1 eV.", "A label such as Mn1 counts that element's sites, in the structure's order.", "The formation energy is relative to antiferromagnetic δ-Mn (lower in r²SCAN than its usual form) and hcp Ru.", "r²SCAN can give a metal moments that are too large, or that the real one lacks, and can choose the wrong order.", "r²SCAN's large moments on Mn made several metals' volumes over 5% too large in our tests."], "caution": "Some of these results are doubtful; see the notes after them.", "values": {"formation_energy_eV_per_atom": -0.023, "energy_above_hull_meV_per_atom": 58, "cohesive_energy_eV_per_atom": 5.3, "band_gap_eV": 0.0, "states_at_fermi_level_per_eV_per_atom": 0.73, "unenhanced_sommerfeld_coefficient_mJ_per_K2_per_mol_of_atoms": 1.72, "density_g_per_cm3": 10.56, "volume_Å3_per_atom": 13.48, "magnetic_order": "antiferromagnetic", "kind_of_order_is_decided_in_this_method": true, "net_moment_μB_per_formula_unit": 0.0, "dimensions_of_bonding": 3, "is_polar": true, "nearest_neighbours_Å": {"Mn–Ru": 2.59, "Ru–Ru": 2.63}, "neighbours": {"Mn1": "8 Ru at 2.62 to 2.67 Å and 4 Mn (2 at 2.71 and 2 at 2.78 Å) [anticuboctahedron]", "Mn2": "8 Ru at 2.59 to 2.67 Å and 4 Mn (2 at 2.71 and 2 at 2.78 Å) [anticuboctahedron]", "Ru1": "4 Mn (1 at 2.59, 1 at 2.64 and 2 at 2.67 Å) and 8 Ru at 2.63 to 2.72 Å [anticuboctahedron]", "Ru2": "3 Mn (1 at 2.61 and 2 at 2.66 Å) and 9 Ru at 2.64 to 2.71 Å [anticuboctahedron]", "Ru3": "8 Ru (2 at 2.63, 4 at 2.64 and 2 at 2.71 Å) and 4 Mn (2 at 2.65 and 2 at 2.67 Å) [anticuboctahedron]", "Ru4": "5 Mn (2 at 2.62, 2 at 2.65 and 1 at 2.67 Å) and 7 Ru at 2.64 to 2.72 Å [anticuboctahedron]"}, "lowest_mixture_of_other_formulas": [{"formula": "MnRu", "space_group": "Pm-3m", "share_of_atoms": 0.667, "formation_energy_eV_per_atom": -0.122, "structure_is_by_analogy": true}, {"formula": "Ru", "share_of_atoms": 0.333}], "energy_above_that_mixture_meV_per_atom": 58}, "structure": {"cell": {"a": 9.712, "b": 2.713, "c": 6.316, "beta": 103.68}, "sites": [["Mn", "2a", 0, 0, 0], ["Mn", "2a", 0.3235, 0, 0.6575], ["Ru", "2a", 0.0508, 0, 0.6067], ["Ru", "2a", 0.3829, 0, 0.275], ["Ru", "2a", 0.6611, 0, 0.3313], ["Ru", "2a", 0.7191, 0, 0.9438]], "relaxed_in": "r²SCAN", "before_relaxation": {"source": "a calculated one from the Alexandria database", "space_group": "Cm", "cell": {"a": 9.614, "b": 2.685, "c": 6.279, "beta": 103.39}, "sites": [["Mn", "2a", 0, 0, 0], ["Mn", "2a", 0.334, 0, 0.6725], ["Ru", "2a", 0.0536, 0, 0.6212], ["Ru", "2a", 0.3922, 0, 0.2777], ["Ru", "2a", 0.6697, 0, 0.341], ["Ru", "2a", 0.7234, 0, 0.9466]]}}, "notes_on_the_results": {"notes": ["Another structure of this formula, one from Alexandria in space group Cmcm, lies 23 meV per atom below the crystal. That structure has a formation energy of −0.046 eV per atom and 13.5 Å³ per atom, and is listed with 6 atoms in its primitive cell. On its own mesh of k-points, that structure's gap is zero in r²SCAN.", "In its magnetic order, a distortion strains the crystal by up to 0.2% and shifts atoms by up to 0.05 Å, which is averaged out in the structure that is given."]}, "run_times": {"relaxation_and_ground_state": ["The learned potential PET-OMat, first guess at the structure, which DFT may not use (6 atoms): 10 s on 4 vCPUs (AMD EPYC).", "r²SCAN single point, 2 runs (6 atoms, spin-polarised): 17 s (120 k-points) and 91 s (450 k-points, light settings) on 4 vCPUs.", "r²SCAN relaxation, 4 runs (spin-polarised): from 22 s (6 atoms, 480 k-points, 6 steps) to 67 s (12 atoms, 594 k-points, 3 steps) on 16 vCPUs (Intel Xeon), summing to 2.8 min.", "r²SCAN single point, 4 runs (6 atoms, spin-polarised, light settings): from 27 s (450 k-points) to 34 s (480 k-points) on 4 vCPUs (Intel Xeon), summing to 2.0 min.", "r²SCAN single point, 15 runs (spin-polarised): from 13 s (12 atoms, 240 k-points, light settings) to 64 s (24 atoms, 120 k-points, light settings) on 16 vCPUs (Intel Xeon), summing to 7.8 min.", "r²SCAN single point with band energies, 2 runs (12 atoms, 594 k-points, bands at 338 k-points, spin-polarised): 1.9 to 3.0 min each on 16 vCPUs.", "Together these used 4.4 vCPU-hours."]}}